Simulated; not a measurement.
{"formula": "AgAuZn14", "space_group": "Amm2", "property": "orbital make-up of the electronic states", "method": {"name": "r²SCAN, with Löwdin's projections of the states", "program": "our DFT code", "known_error": "In our tests on 61 crystals, our DFT code and VASP agreed within 0.05 eV on a centre and 1 point on a share nine times in ten, but another choice of orbitals often changes a share by 10 to 60% of itself, and typically moves a centre by 0.1 eV, or by 0.3 for an early metal's d and 0.7 for a metal's p."}, "notes": ["Our DFT code projects the states on free atoms' orbitals, made orthogonal by Löwdin's method, and our own script averages over energy, so counts and shares are approximate.", "A shell's centre is the mean energy of the middle 80% of its filled states, over all its element's atoms, and its marks are the means around their 10% and 90% points. Its count includes its share of the bonds, so a formally empty shell has one too.", "In our tests against measurement (in arXiv:1505.05245 and arXiv:2007.11150), r²SCAN put the d states of Zn and Cd 1.6 to 3.2 eV too high.", "Energies are from the Fermi level, and states are counted down to −12 eV, or −17 for Zn 3d. A shell may have gaps between its marks, so its centre is a mean and needn't be a level. Weight in a distant band can pull a mark far out, and the centre too.", "Densities of states are of both spins, and are converged to about 5%, except beside narrow peaks and in dips. Those at the Fermi level are averaged over about 0.1 eV, so beside a steep edge they take in its tail.", "These states are calculated without spin–orbit coupling, which would split Au 5d."], "caution": "Some of these results are doubtful; see the notes after them.", "values": {"filled_shells": {"Ag 4d": {"electrons_per_atom": 9.9, "centre_eV": -5.73, "lower_mark_eV": -7.3, "upper_mark_eV": -4.4}, "Au 5d": {"electrons_per_atom": 9.8, "centre_eV": -5.52, "lower_mark_eV": -7.5, "upper_mark_eV": -4.0}, "Zn 3d": {"electrons_per_atom": 10.0, "centre_eV": -8.1, "lower_mark_eV": -8.8, "upper_mark_eV": -7.5}}, "states_at_the_fermi_level_per_eV_per_atom": 0.19, "mean_states_per_eV_per_atom_in_ranges_from_the_fermi_level": {"−1.5 to 0 eV": 0.23, "−0.3 to 0 eV": 0.19, "0 to 0.3 eV": 0.22, "0 to 1.5 eV": 0.29}, "shares_at_the_fermi_level_percent": {"Zn 3d": 2, "Au 5d": 1, "Ag 4d": 1, "the rest": 95}, "states_at_the_fermi_level_per_eV_per_atom_of_its_element": {"Ag 4d": 0.033, "Au 5d": 0.046, "Zn 3d": 0.005}}, "structure": {"cell": {"a": 8.683, "b": 5.616, "c": 9.548}, "sites": [["Ag", "2a", 0, 0, 0], ["Au", "2a", 0, 0, 0.497], ["Zn", "2b", 0.5, 0, 0.1678], ["Zn", "2b", 0.5, 0, 0.6666], ["Zn", "4c", 0.2541, 0, 0.3315], ["Zn", "4c", 0.2577, 0, 0.8329], ["Zn", "4d", 0, 0.2449, 0.7504], ["Zn", "4e", 0.5, 0.2487, 0.4192], ["Zn", "8f", 0.255, 0.2495, 0.5856]], "relaxed_in": "r²SCAN", "starting_structure": "a calculated one from the Alexandria database"}, "ground_state": {"method": "r²SCAN", "program": "our DFT code", "energy_above_hull_meV_per_atom": 34, "magnetic_order": "none"}, "notes_on_the_results": {"notes": ["Within 1.5 eV of the Fermi level the density of states, per eV and atom and averaged over about 0.1 eV, is highest (0.36) at +1.30 eV. Within 1.5 eV of the Fermi level it is lowest (0.19) at the Fermi level.", "The rest of the states lies in shells that aren't named, such as most elements' outer s, or in no orbital, as between the atoms. At the Fermi level it is so large that the named shells are a poor description. Most metals' empty p shells aren't projected on, so their neighbours' counts and shares take in part of that weight."]}, "run_times": {"this_property": ["Our DFT code, r²SCAN single point with density of states (16 atoms, 256 k-points, 1,568-point k-mesh for the density of states): 2.2 min on 16 vCPUs (Intel Xeon)."]}}